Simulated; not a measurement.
{"step": "Al(N(CH3)2)2F* → Al(N(CH3)2)F* + N(CH3)2*", "face": "γ-TiAl(110)", "about": "Part of a network of reactions for the thermal atomic layer deposition of TiAl on itself. The slab was cut from the crystal at rev-vdW-DF2's lattice (a = 2.808, c = 4.064 Å), and is 8.4 Å thick, with its lowest 57% of atoms held and Al outermost. Its indices are those of the usual four-atom cell, whose a is √2 times that one. In rev-vdW-DF2 it had the lowest surface energy, by only 1 to 3%, of 8 endings of 5 low-index faces that aren't polar, each in its smallest cell, at chemical potentials midway between those of the film's equilibria with its two neighbouring solids. In rev-vdW-DF2's tests of this slab with Cl, CO and an adatom, a finer k-mesh than the energies' moved an energy of adsorption by up to 0.02 eV (1.3%), a wider cell (where the site was the same) by 0.02 eV (1.4%), and more held layers by 0.09 eV (6.0%), where the percentages are of those energies' mean size. The film is taken to be this form of the crystal, though it may grow in another, or be amorphous. The clean slab has no moment in rev-vdW-DF2, but r²SCAN+rVV10 has a magnetic state that is 5 meV an atom lower, which isn't used.", "method": "Plane-wave PAW DFT in our DFT code. rev-vdW-DF2 made the structures and vibrations, from starts that learned potentials proposed, and r²SCAN+rVV10, optB88-vdW and RPBE are single points on those structures. optB88-vdW is close kin to rev-vdW-DF2, so their agreement shows little, and RPBE has no dispersion, so it binds large fragments too weakly. A star marks what is adsorbed. Each fragment is alone in its cell on a clean face, where a film that grows is crowded and rough. Energies are electronic, with no zero-point energy unless they say so. The slab is Al48Ti36, with its lowest 48 atoms held, in a cell of 1.37 nm² by 27.5 Å, with a dipole correction. Its k-mesh is 2×2 shifted for structures and 3×3 for energies, which are extrapolated from a Gaussian smearing of 0.2 eV. Each energy had a search for lower electronic states. rev-vdW-DF2's also tested for a magnet, and the other methods have spin only where it found one. Wavenumbers are with the slab held still, so by the reduced mass the stretch of a bond to one of its atoms is too low, by up to about half where that atom is much the lighter. Reactants and products are each at their lowest found, and apart, from runs that aren't among those timed here. Free molecules and solids were relaxed in rev-vdW-DF2 too, in cells and meshes of their own, and each method has one cutoff for them and the slab. Atoms count as bonded within 1.22 times the sum of their covalent radii plus 0.1 Å, and hollows of different stacking aren't told apart.", "search": "The learned potential PET-MAD began 18 scans and 40 guesses with the bonds half made, and refined the lowest, which it also tried at 24 other places. Another learned potential climbed from 32 copies of the lowest tops. DFT tried 3 of the lowest paths, and a lower one may exist. Moves between sites and conformers are taken to be faster than the step. One calculator jumped between all these structures, which is the likely cause of any warning on its trajectory's energy.", "known_errors": ["Against 15 barriers of small molecules on Ru, Rh, Ir and NiAl, derived from measurements (three are those of functionals that match molecular beams, one of them RPBE), the mean absolute error was 0.41 eV (46% of the mean size) in rev-vdW-DF2, 0.50 (55%) in r²SCAN+rVV10, 0.35 (39%) in optB88-vdW and 0.16 (18%) in RPBE. On average rev-vdW-DF2 put the 7 from the gas 0.56 eV (77%) too low, the 5 splittings on the surface 0.29 eV (31%) too low and the 3 recombinations 0.28 eV (22%) too high. In rev-vdW-DF2, 29 differences between them of over 0.2 eV (0.87 on average) were 58% off, and 86% had the right sign. So rev-vdW-DF2 missed our pass mark (0.2 eV and 25%, with differences under 50% off and 85% right in sign). RPBE met it. Trends between faces are barely tested. No measured case had a halogen, a precursor or a large ligand, or was on Mo or a silicide.", "In all 26 whole reactions that were checked against tabulated enthalpies (of metal halides, carbonyls and RuO₄), all four methods put the way from the gaseous precursor to the film too far uphill, by a mean 1.6 to 1.9 eV a molecule (47% to 57% of the mean size). Their spread doesn't show this error, and how it's shared among the steps is unknown.", "A random 162 steps were searched again on PET-MAD alone, about three times as hard and from another seed. In rev-vdW-DF2 its top was over 0.1 eV lower (about 14% of a typical barrier) in 24, and that much higher in 11. Only 10 of the lower ones were converged saddles that lead to the products, and those were at most 0.5 eV lower.", "As a test of the program alone, VASP made r²SCAN+rVV10 single points on the same structures for 1099 steps of smaller fragments without spin. Its barriers differed from our DFT code's by a mean 0.004 eV (0.6% of their mean size), and by at most 0.03."], "outcome": "The top is a saddle that was converged on DFT's forces, with a negative curvature along its mode. DFT relaxations from its two sides gave the structures before and after it. Those could stop at 0.05 eV/Å, so either may be a shelf and no true minimum.", "top_above_the_reactants_eV": {"rev-vdW-DF2": 0.97, "r²SCAN+rVV10": 1.08, "optB88-vdW": 0.97, "RPBE": 0.96, "range": "0.12 eV, 12% of their mean size (0.11 eV without RPBE)"}, "top_above_the_free_molecule_eV": {"rev-vdW-DF2": -1.95, "r²SCAN+rVV10": -2.12, "optB88-vdW": -1.97, "RPBE": -0.61, "range": "1.51 eV, 91% of their mean size (0.17 eV without RPBE)", "signs": "agree"}, "reaction_energy_eV": {"rev-vdW-DF2": 0.31, "r²SCAN+rVV10": 0.42, "optB88-vdW": 0.35, "RPBE": 0.23, "range": "0.19 eV, 58% of their mean size (0.11 eV without RPBE)", "signs": "agree"}, "rates": {"about": "By transition-state theory, at kT/h over the highest in free energy of the top and the two sides, with no tunnelling, diffusion or count of equivalent paths. Where two fragments meet, a constant is per site, and is to be multiplied by both coverages. The adsorbate's atoms vibrate harmonically on a rigid slab, with imaginary modes and those under 50 cm⁻¹ raised to that, which understates the entropy of what is loosely bound.", "°C": [200, 300, 400], "forward": {"rev-vdW-DF2_zero_point_change_to_the_top_eV": -0.03, "rev-vdW-DF2_prefactor_over_the_top_at_300_°C_per_s": "2.1e+13", "log10_rate_constant_per_s": {"rev-vdW-DF2": [3.3, 5.1, 6.4], "r²SCAN+rVV10": [2.1, 4.1, 5.5], "optB88-vdW": [3.3, 5.0, 6.3], "RPBE": [3.4, 5.2, 6.4], "range": [1.3, 1.1, 0.9], "range_without_RPBE": [1.2, 1.0, 0.9]}}, "backward": {"rev-vdW-DF2_zero_point_change_to_the_top_eV": -0.01, "rev-vdW-DF2_prefactor_over_the_top_at_300_°C_per_s": "2.5e+12", "log10_rate_constant_per_s": {"rev-vdW-DF2": [5.6, 6.8, 7.6], "r²SCAN+rVV10": [5.5, 6.7, 7.5], "optB88-vdW": [5.9, 7.0, 7.8], "RPBE": [4.8, 6.1, 7.1], "range": [1.1, 0.9, 0.7], "range_without_RPBE": [0.4, 0.3, 0.3]}}, "from_the_gas": {"about": "Of an ideal gas that is trapped at every collision, and then either leaves or takes this step, on 15 sites a nm².", "collisions_per_site_and_s_at_10_Pa": [7000.0, 6300.0, 5800.0], "log10_chance_per_collision": {"rev-vdW-DF2": [0.0, 0.0, 0.0], "r²SCAN+rVV10": [0.0, 0.0, 0.0], "optB88-vdW": [0.0, 0.0, 0.0], "RPBE": [-0.6, -1.5, -2.2], "range": [0.6, 1.5, 2.2], "range_without_RPBE": [0.0, 0.0, 0.0]}}}, "in_rev-vdW-DF2": {"apart": {"Al(N(CH3)2)2F*": "Al to 4 Al and 1 Ti; N to 1 Al (×2); F to 1 Al", "Al(N(CH3)2)F*": "Al to 4 Al and 1 Ti; N to 1 Al", "N(CH3)2*": "N to 2 Al"}, "along_the_path": {"before": {"eV_against_the_top_on_the_structures_mesh": -0.53, "parting_Al1–N15_Å": 1.97, "bonded": "Al to 2 Al and 1 Ti; N to 1 Al (×2)"}, "top": {"eV_against_the_top_on_the_structures_mesh": 0.0, "parting_Al1–N15_Å": 2.9, "bonded": "Al to 4 Al and 1 Ti; N to 1 Al (×2)"}, "after": {"eV_against_the_top_on_the_structures_mesh": -0.59, "parting_Al1–N15_Å": 3.77, "bonded": "Al to 4 Al and 1 Ti; N to 1 Al; N to 2 Al"}}, "at_the_top": {"bonds_to_the_slab_Å": {"Al1–Ti(s)": [2.68], "Al1–Al(s)": [2.7, 2.78, 3.01, 3.14], "N6–Al(s)": [2.01], "N15–Al(s)": [1.9]}, "own_bonds_Å": {"Al1–N6": 1.97, "C2–N6": 1.48, "N6–C7": 1.48, "C11–N15": 1.46, "N15–C16": 1.46, "Al1–F20": 1.69}, "bader_charge_e": -1.38, "bader_charges_e": {"Al1": 1.2, "C2": 0.28, "N6": -1.51, "C7": 0.31, "C11": 0.32, "N15": -1.37, "C16": 0.32, "F20": -0.89}, "work_function_eV": {"clean": 4.29, "with_it": 4.1}, "d_band_centre_of_the_bonded_atoms_when_clean_eV": 1.13, "largest_move_of_a_slab_atom_Å": 0.25, "wavenumbers_cm-1": "124i 67 80 85 105 137 148 161 165 187 195 202 226 250 263 271 274 282 327 349 452 483 502 741 891 918 1024 1030 1067 1074 1097 1111 1117 1135 1207 1211 1382 1384 1404 1409 1412 1418 1426 1432 1436 1441 1449 1456 2833 2856 2874 2900 2905 2914 2945 2953 2980 2985 2992 3048", "structure_Å": "Al1 0.00 0.00 1.47; C2 0.68 2.46 2.70; H3 1.39 3.30 2.80; H4 -0.16 2.79 2.07; H5 0.30 2.20 3.71; N6 1.35 1.28 2.10; C7 2.45 0.87 3.00; H8 2.05 0.48 3.96; H9 3.06 0.09 2.52; H10 3.10 1.73 3.22; C11 0.66 -2.94 2.64; H12 0.45 -2.52 3.64; H13 -0.26 -2.87 2.04; H14 0.88 -4.02 2.77; N15 1.76 -2.24 1.99; C16 2.97 -2.41 2.79; H17 2.84 -2.01 3.81; H18 3.83 -1.92 2.32; H19 3.23 -3.49 2.90; F20 -0.94 -0.35 2.83; Ti(s) -0.16 -0.14 -1.20; Al(s) -2.30 -1.53 -0.01; Al(s) 1.86 -1.62 0.20; Al(s) -2.30 1.26 0.01; Al(s) 1.93 1.38 0.18"}}, "notes": ["No barrier was sought between the gas and its adsorbed state."], "run_times": ["a search for a fragment's poses with the learned potential PET-MAD (104 atoms): 762 s on 16 vCPUs (AMD EPYC).", "a search for a step's saddles with the learned potential PET-MAD (104 atoms): 2,545 s on 16 vCPUs (Intel Xeon).", "rev-vdW-DF2 search for a saddle and its ends in our DFT code, with the learned potential PET-MAD choosing the steps, 2 runs (104 atoms): 725 to 1,198 s each on 16 vCPUs (Intel Xeon).", "rev-vdW-DF2 relaxation of a slab in our DFT code (84 atoms): 24 s on 16 vCPUs (AMD EPYC).", "rev-vdW-DF2 single point on a slab in our DFT code, with a search for lower electronic states, 3 runs (84 to 104 atoms): 22 to 345 s each on 16 vCPUs (AMD EPYC).", "r²SCAN+rVV10 single point on a slab in our DFT code, with a search for lower electronic states, 2 runs (84 to 104 atoms): 122 to 236 s each on 16 vCPUs (AMD EPYC, Intel Xeon).", "optB88-vdW single point on a slab in our DFT code, with a search for lower electronic states, 2 runs (84 to 104 atoms): 37 to 62 s each on 16 vCPUs (AMD EPYC).", "RPBE single point on a slab in our DFT code, with a search for lower electronic states, 2 runs (84 to 104 atoms): 27 to 55 s each on 16 vCPUs (AMD EPYC).", "searches for saddles and their ends with a learned potential, and not DFT (104 atoms): 43 s on one shared H100.", "rev-vdW-DF2 force constants of an adsorbate by finite differences in our DFT code, 4 runs (104 atoms): 793 to 2,134 s each on 16 vCPUs (Intel Xeon)."]}